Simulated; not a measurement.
{"material": "Rh(111) on GaPO₄(01−12) (berlinite structure)", "family": "metal films on oxides and halides", "design": {"metal": "Rh(111)", "substrate": "GaPO4(01-12)"}, "interface": "Rh(111) on GaPO₄(01−12) (berlinite structure)", "metal_structure": "fcc", "model": "A clean film on a clean face, at 0 K. It is strained to a common cell with at least six of its atoms to a layer, and never to a smaller one or a multiple of that, even where the two lattices match, so it usually meets the face at many different sites. The work of adhesion is the work to part them, or twice the metal's surface energy if that is less. The contact angle follows from it by the Young–Dupré equation.", "method": "r²SCAN+rVV10 with PAW at 450 eV, in the DFT code. The learned potential PET-MAD searched for the face's reconstruction and the film's placing, and DFT relaxed the lowest that it found, with the ceramic's lower half held and the film's outer layers rigid. There is no dipole correction. Each material's crystal and surface energy, and an insulator's band edges, were calculated once beforehand, and aren't among this design's timed runs.", "check_against_measurements": {"summary": "The work of adhesion was compared with published wetting, mostly read at second hand (Harding 1970, Ogino 1973, Li 1992, Gladkikh 2015, and others). Nearly all is of liquid drops, whose works were divided by 0.78, the median ratio of the liquids' measured tensions to the calculated surface energies. On 46 pairs, changes were 0.73 J/m² off, against 0.84 for predicting none, but changes of substrate alone were no better than predicting none, and Fe, Co and Ni on silica came out about 1 J/m² too low. So the least change is supported only for a change of metal. A single contact angle, fitted to all pairs, does better, at 0.60. Pairs that reacted in the laboratory were left out, though some are allowed here, such as Ti on MgO. The angle was not scored, and the height and the barrier are unchecked. Three pairs that were found later, on Y₂O₃ and BaTiO₃, were missed by 0.4 to 0.6 J/m², and leave those figures nearly as they are. Only 16 of the listed crystals were compared, so the rest are unchecked, as are films of Sb, Bi and compounds.", "properties": {"work of adhesion": {"bar": "missed, with an error in a change of 0.73 J/m² where at most 0.45 was allowed, and 73% of signs right where 80% were needed", "least_change_taken_as_resolved": "0.8 J/m²"}}, "failed": {"a work of adhesion's change between two substrates": "an error in a change of 0.68 J/m², against a bar of 0.45 and 0.60 for predicting no change"}}, "known_limit": "The work to part is the strained film's, while the metal's surface energy is the unstrained one. The contact angle, the cap on the work of adhesion and any interface energy therefore mix the two, and may be biased where the strain changes the film's area by over 5%, as it does in this cell. The size of that bias wasn't calculated.", "work_of_adhesion_J_per_m2": 1.13, "work_to_part_J_per_m2": 1.13, "work_to_part_before_sides_relax_J_per_m2": 1.98, "work_to_part_by_PET_MAD_J_per_m2": 0.79, "given_back_as_sides_relax_J_per_m2": {"film": 0.02, "ceramic": 0.83}, "contact_angle_degrees": 125, "metal_surface_energy_J_per_m2": 2.67, "ceramic_surface_energy_mean_of_both_faces_J_per_m2": 1.03, "first_layer_above_highest_ceramic_atom_angstrom": 2.03, "first_layer_to_nearest_ceramic_atom": {"Rh–O": {"least_angstrom": 2.03, "mean_angstrom": 2.8, "film_atoms": 10, "film_atoms_near_the_least": 2, "near_means_within_angstrom": 0.35}, "Rh–Ga": {"least_angstrom": 2.49, "mean_angstrom": 3.47, "film_atoms": 10, "film_atoms_near_the_least": 2, "near_means_within_angstrom": 0.35}, "Rh–P": {"least_angstrom": 3.25, "mean_angstrom": 3.64, "film_atoms": 10, "film_atoms_near_the_least": 4, "near_means_within_angstrom": 0.35}}, "in_the_top_angstrom_of_a_cell_of_the_bare_face": "5 O", "area_angstrom2": 67.1, "film_principal_strains": [0.0443, 0.0346], "angle_as_laid_between_film_shortest_in_plane_bond_and_face_shortest_repeat_degrees": 29.8, "k_mesh": [5, 2, 1], "electron_barrier_with_HSE06_edges_eV": 2.49, "ceramic_HSE06_gap_on_its_mesh_eV": 6.73, "barrier_range_over_the_middle_atoms_eV": 0.64, "barrier_definition": "The bulk's HSE06 conduction edge, lined up on the electrostatic potential at the slab's middle atoms, less the slab's r²SCAN+rVV10 Fermi level. The range is the span of those atoms' line-ups. That span is between single sites of a thin, relaxed slab, and isn't the mean's error. In 173 test designs the innermost atoms alone moved the mean by at most about 0.25 eV.", "bulk_HSE06_and_r2SCAN_edges_seconds_on_16_CPUs": 39, "crystals": ["GaPO₄ is indexed in P3121, with a = 4.845 Å, c = 11.027 Å, as DFT relaxed it. It started from the Crystallography Open Database's entry 1518035, which PET-MAD relaxed first."], "structure_relaxed_by_PET_MAD": {"cell_angstrom": [[4.845, 0.0, 0.0], [0.0, 13.857, 0.0], [0.0, 0.0, 28.273]], "elements": ["O", "O", "O", "O", "Ga", "P", "O", "O", "Ga", "P", "O", "O", "P", "Ga", "O", "O", "O", "O", "O", "O", "O", "O", "Ga", "P", "O", "O", "Ga", "P", "O", "O", "P", "Ga", "O", "O", "O", "O", "O", "O", "O", "O", "Ga", "P", "O", "O", "Ga", "P", "O", "O", "P", "Ga", "O", "O", "O", "O", "Rh", "Rh", "Rh", "Rh", "Rh", "Rh", "Rh", "Rh", "Rh", "Rh", "Rh", "Rh", "Rh", "Rh", "Rh", "Rh", "Rh", "Rh", "Rh", "Rh", "Rh", "Rh", "Rh", "Rh", "Rh", "Rh", "Rh", "Rh", "Rh", "Rh", "Rh", "Rh", "Rh", "Rh", "Rh", "Rh", "Rh", "Rh", "Rh", "Rh"], "positions_angstrom": [[3.423, 12.635, 5.5], [2.491, 5.379, 5.709], [3.351, 7.735, 6.13], [0.711, 1.066, 6.092], [3.597, 4.092, 6.609], [2.58, 11.627, 6.325], [2.189, 10.275, 5.687], [2.703, 2.506, 6.592], [4.74, 13.369, 6.599], [2.809, 6.449, 6.788], [3.576, 11.097, 7.419], [0.46, 3.511, 6.568], [1.225, 2.236, 6.932], [3.256, 9.304, 7.031], [1.346, 12.3, 6.93], [3.885, 5.675, 7.597], [1.622, 6.862, 7.692], [3.688, 13.845, 8.04], [1.105, 1.915, 8.437], [3.729, 8.66, 8.71], [0.649, 10.251, 9.437], [3.189, 3.619, 9.442], [1.326, 6.473, 9.5], [3.752, 13.405, 9.506], [3.016, 12.082, 9.761], [0.376, 4.962, 9.894], [2.193, 2.157, 9.899], [4.608, 9.086, 9.899], [0.376, 13.209, 9.904], [2.997, 6.075, 10.156], [3.762, 4.771, 10.296], [1.333, 11.706, 10.3], [3.158, 0.684, 10.357], [0.689, 7.946, 10.312], [3.721, 9.426, 11.118], [1.239, 2.458, 11.469], [3.71, 4.344, 11.806], [1.482, 11.116, 12.029], [3.066, 12.735, 13.135], [1.077, 6.15, 12.055], [3.715, 8.944, 12.873], [1.373, 1.949, 12.927], [0.515, 0.727, 13.211], [2.816, 7.383, 13.425], [0.29, 4.666, 12.896], [2.138, 11.54, 13.353], [2.828, 1.724, 13.303], [0.568, 8.383, 13.332], [1.323, 7.053, 13.282], [3.77, 0.311, 14.169], [0.857, 3.193, 13.78], [3.013, 10.309, 13.864], [0.998, 11.747, 14.334], [0.766, 6.009, 14.325], [8.112, 10.215, 16.327], [5.662, 8.83, 16.374], [8.126, 13.036, 16.377], [5.707, 11.633, 16.358], [8.098, 15.774, 16.353], [5.676, 14.406, 16.359], [8.106, 18.512, 16.404], [5.682, 17.134, 16.344], [8.099, 21.325, 16.378], [5.67, 19.92, 16.406], [4.849, 10.259, 18.438], [7.302, 8.86, 18.467], [4.884, 12.988, 18.467], [7.272, 11.606, 18.473], [4.85, 15.773, 18.465], [7.291, 14.391, 18.48], [4.862, 18.535, 18.472], [7.269, 17.156, 18.482], [4.856, 21.312, 18.476], [7.264, 19.93, 18.479], [6.47, 10.226, 20.586], [4.048, 8.841, 20.586], [6.47, 12.998, 20.586], [4.048, 11.612, 20.586], [6.47, 15.769, 20.586], [4.048, 14.384, 20.586], [6.47, 18.541, 20.586], [4.048, 17.155, 20.586], [6.47, 21.312, 20.586], [4.048, 19.926, 20.586], [8.085, 10.226, 22.773], [5.663, 8.841, 22.773], [8.085, 12.998, 22.773], [5.663, 11.612, 22.773], [8.085, 15.769, 22.773], [5.663, 14.384, 22.773], [8.085, 18.541, 22.773], [5.663, 17.155, 22.773], [8.085, 21.312, 22.773], [5.663, 19.926, 22.773]]}, "structure_relaxed_by_DFT": {"cell_angstrom": [[4.845, 0.0, 0.0], [0.0, 13.857, 0.0], [0.0, 0.0, 28.273]], "elements": ["O", "O", "O", "O", "Ga", "P", "O", "O", "Ga", "P", "O", "O", "P", "Ga", "O", "O", "O", "O", "O", "O", "O", "O", "Ga", "P", "O", "O", "Ga", "P", "O", "O", "P", "Ga", "O", "O", "O", "O", "O", "O", "O", "O", "Ga", "P", "O", "O", "Ga", "P", "O", "O", "P", "Ga", "O", "O", "O", "O", "Rh", "Rh", "Rh", "Rh", "Rh", "Rh", "Rh", "Rh", "Rh", "Rh", "Rh", "Rh", "Rh", "Rh", "Rh", "Rh", "Rh", "Rh", "Rh", "Rh", "Rh", "Rh", "Rh", "Rh", "Rh", "Rh", "Rh", "Rh", "Rh", "Rh", "Rh", "Rh", "Rh", "Rh", "Rh", "Rh", "Rh", "Rh", "Rh", "Rh"], "positions_angstrom": [[3.423, 12.635, 5.5], [2.491, 5.379, 5.709], [3.351, 7.735, 6.13], [0.711, 1.066, 6.092], [3.597, 4.092, 6.609], [2.58, 11.627, 6.325], [2.189, 10.275, 5.687], [2.703, 2.506, 6.592], [4.74, 13.369, 6.599], [2.809, 6.449, 6.788], [3.576, 11.097, 7.419], [0.46, 3.511, 6.568], [1.225, 2.236, 6.932], [3.256, 9.304, 7.031], [1.346, 12.3, 6.93], [3.885, 5.675, 7.597], [1.622, 6.862, 7.692], [3.688, 13.845, 8.04], [1.105, 1.915, 8.437], [3.729, 8.66, 8.71], [0.649, 10.251, 9.437], [3.189, 3.619, 9.442], [1.326, 6.473, 9.5], [3.752, 13.405, 9.506], [3.016, 12.082, 9.761], [0.376, 4.962, 9.894], [2.193, 2.157, 9.899], [4.608, 9.086, 9.899], [0.376, 13.209, 9.904], [3.004, 6.079, 10.129], [3.763, 4.772, 10.303], [1.331, 11.704, 10.312], [3.16, 0.688, 10.344], [0.701, 7.952, 10.29], [3.717, 9.415, 11.109], [1.217, 2.454, 11.437], [3.707, 4.362, 11.807], [1.493, 11.069, 12.006], [3.072, 12.732, 13.041], [1.106, 6.146, 12.006], [3.722, 8.956, 12.881], [1.368, 1.942, 12.901], [0.513, 0.722, 13.188], [2.824, 7.388, 13.389], [0.301, 4.678, 12.891], [2.148, 11.549, 13.318], [2.828, 1.719, 13.247], [0.586, 8.391, 13.266], [1.333, 7.059, 13.23], [3.752, 0.293, 14.147], [0.86, 3.19, 13.75], [3.031, 10.33, 13.858], [1.007, 11.779, 14.281], [0.756, 6.026, 14.263], [8.095, 10.218, 16.254], [5.652, 8.839, 16.329], [8.104, 13.047, 16.327], [5.7, 11.639, 16.301], [8.084, 15.805, 16.291], [5.666, 14.407, 16.292], [8.087, 18.533, 16.344], [5.672, 17.146, 16.267], [8.098, 21.321, 16.33], [5.67, 19.942, 16.346], [4.852, 10.265, 18.382], [7.291, 8.868, 18.41], [4.871, 12.999, 18.413], [7.282, 11.615, 18.405], [4.853, 15.779, 18.408], [7.269, 14.4, 18.422], [4.856, 18.536, 18.416], [7.263, 17.157, 18.422], [4.857, 21.325, 18.425], [7.271, 19.934, 18.427], [6.465, 10.234, 20.508], [4.042, 8.848, 20.508], [6.465, 13.005, 20.508], [4.042, 11.62, 20.508], [6.465, 15.777, 20.508], [4.042, 14.391, 20.508], [6.465, 18.548, 20.508], [4.042, 17.162, 20.508], [6.465, 21.32, 20.508], [4.042, 19.934, 20.508], [8.08, 10.234, 22.695], [5.657, 8.848, 22.695], [8.08, 13.006, 22.695], [5.657, 11.62, 22.695], [8.08, 15.777, 22.695], [5.657, 14.391, 22.695], [8.08, 18.548, 22.695], [5.657, 17.162, 22.695], [8.08, 21.32, 22.695], [5.657, 19.934, 22.695]]}, "run_times": ["search of a film's placings with PET-MAD (94 atoms): 71 s on 16 vCPUs (Intel Xeon).", "r²SCAN+rVV10 relaxation of a slab, 6 runs (40 to 94 atoms): 30 to 583 s each on 16 vCPUs (AMD EPYC, Intel Xeon).", "r²SCAN+rVV10 levels of a slab (94 atoms): 116 s on 16 vCPUs (Intel Xeon)."]}